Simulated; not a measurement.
{"what": "the Si 2p XPS line, atom by atom", "series": ["the Si 2p line in this stack, by the atom's bonds and depth, with typical atoms of the commonest and the most unlike bondings", "the Si 2p line of a film, from that of the 4H-SiC beside it, by the film", "the Si 2p line of Si in each bonding at an interface, from that of the 4H-SiC there, by the stack"], "stack": "SiO₂ on 4H-SiC(1-100)", "model": "The clean cell has 265 atoms and is 12.3 × 10.1 Å in the plane. It repeats 13 Å of 4H-SiC and 12 Å of amorphous SiO₂, with no vacuum. In the plane the 4H-SiC has r²SCAN's lattice constant (a = 3.078 Å). The film is one small, fully bonded network of about 2.2 g/cm³, which stands in for the glass. Interface 1 has seven Si–O, four C–Si and three C–O bonds to the film. Interface 2 has seven Si–O, five C–Si and two C–O bonds to the film. The cell is one of 48 networks that were annealed by switching bonds under a model of springs, with four H atoms on chosen sorts of site. The learned potential PET-MAD relaxed the lowest, and r²SCAN chose among eight for a low energy, a clean gap, a small field in the channel and a usual density. The cell was aged until 47 anneals and pushes with PET-MAD proposed nothing that r²SCAN put 0.01 eV lower. r²SCAN then relaxed its atoms and its period. A real interface has many local structures, and this is only one.", "method": "XPS binding energies by ΔSCF in VASP 6.6.1, with plane waves to 420 eV and PAW potentials, in the screened hybrid HSE06, the meta-GGA r²SCAN and the GGA PBEsol, each self-consistent. A binding energy is the total energy with one core electron taken from one atom, less the ground state's, with the atoms held. The valence electrons relax about the hole. The hole is spherical and has no spin, and the other core electrons are frozen, so there are no multiplets, spin–orbit splittings, satellites or widths. The structures were relaxed beforehand in our DFT code's HSE06. The runs have the one k-point (¼, ¼, ¼). The electron leaves the cell, and the hole's periodic images are removed by this study's own solution of Komsa and Pasquarello's model, with the layers' calculated optical permittivities. That leaves a lone hole at its nearest interface, with the thick layer on each side going on for ever, and with any layer of under 8.5 Å between them as it is. No layer has free carriers. The PAW files are C, H, O and Si_GW. VASP's warning from BRMIX comes once, as a charged cell's run starts from neutral atoms' densities, and is harmless there. Where mixing didn't settle, a run went on by direct minimisation, and any error from FEXCP is that first try's.", "known_errors": "Against measurements, this study's HSE06 values (r²SCAN's at metals) were off on average by 0.32 eV (28.4%) in 55 shifts of atoms at interfaces or defects (with the right sign in 50 of the 51 of 0.3 eV or more), 0.33 eV (12.1%) in 16 shifts between layers (with the right sign in 16 of the 16 of 0.3 eV or more) and 0.42 eV (42% of a typical shift of 1 eV) in 38 lines counted from another element's or from a metal's Fermi level. Our marks are 25% with nine right signs in ten for each of the first two groups, and 0.5 eV for the third. By those, the first misses. Without GeO₂'s values, whose miss led us to change Ge's PAW file, the first group was 0.29 eV (26.6%) off, and the first misses. 49 more measured values have no calculated one. A measured peak's assignment to a bonding is itself often inferred, and some were measured on another shell, as Ga's and Ge's 3d. Of the shifts in the first two groups, Si's 36 were 0.20 eV (10.8%) off. As a test of the frozen core, HSE06's shifts between gas molecules were set against all-electron ΔSCF in PySCF: Si 2p was, on average over 5 shifts, 0.26 eV (12%) too large. In r²SCAN, a cell of twice the area moved six shifts in three clean stacks by up to 0.04 eV (4% of a shift of 1 eV), and a 4 × 4 mesh of k-points by up to 0.01. A shift between two layers includes this model's interface dipole. Its error can only be judged from the band offsets, which have the functional's own error too.", "conventions": "A shift is positive where the binding energy is higher, and counts from a layer's mean line in the clean stack: Si 2p from that of the 4H-SiC. A mean line is that of the layer's regular inner atoms, with their mean initial state and the mean screening of up to three of them. A shift's initial-state part is that of the core's Kohn–Sham level in the ground state, and its final-state part is the rest, which comes from how the hole is screened. Each binding energy is calculated as a difference from the same line in a gas, and put on an absolute scale by the measured Si 2p at 107.3 eV in SiH₄ (as given in Ozaki, arXiv:1607.05544, 2016). A shift uses no measured value. The valence edge of 4H-SiC is its bulk's, at the layer's middle in the clean stack, in each functional's own bands, and a crystal's includes spin–orbit coupling. Its distance from this cell's last filled level is our DFT code's, with r²SCAN's for PBEsol. A measurement from the Fermi level is higher by that level's height over the edge. An IAO charge is an atom's charge in our DFT code's intrinsic atomic orbitals, in HSE06, without the hole. Atoms keep their numbers in the clean stack. A depth counts from the plane that divides two layers, which an interface's own atoms can lie on either side of. Both interfaces are 4H-SiC(1-100) under SiO₂.", "mean_lines": [{"line": "Si 2p", "layer": "4H-SiC", "inner_atoms": 40, "of_which_a_hole_counts_in_the_mean": 1, "shift_eV": "the zero", "Si 2p binding energy from the valence edge of 4H-SiC, eV": {"HSE06": 99.23, "r²SCAN": 99.6, "PBEsol": 99.8}, "standard_deviation_of_their_initial_state_shifts_in_PBEsol_eV": 0.05, "slope_of_the_layer's_initial_state_shifts_along_z_in_PBEsol_eV_per_nm": 0.02, "part of the line that is screening by the other layers, in the continuum model, eV": 0.04}, {"line": "Si 2p", "layer": "amorphous SiO₂", "inner_atoms": 17, "of_which_a_hole_counts_in_the_mean": 3, "shift_eV": {"HSE06": 2.61, "r²SCAN": 2.68, "PBEsol": 2.49}, "Si 2p binding energy from the valence edge of 4H-SiC, eV": {"HSE06": 101.84, "r²SCAN": 102.28, "PBEsol": 102.3}, "standard_deviation_of_their_initial_state_shifts_in_PBEsol_eV": 0.27, "slope_of_the_layer's_initial_state_shifts_along_z_in_PBEsol_eV_per_nm": 0.3, "part of the line that is screening by the other layers, in the continuum model, eV": -0.21}], "atoms_with_a_hole": [{"atom": "Si86", "place": "6.4 Å into the 4H-SiC from interface 1", "bonds_angstrom": {"C72": 1.88, "C104": 1.881, "C88": 1.888, "C71": 1.889}, "iao_charge": 1.07, "Si 2p shift, eV": {"HSE06": 0.0, "r²SCAN": 0.0, "PBEsol": 0.0}, "parts_of_PBEsol's_shift_eV": {"initial_state": 0.0, "final_state": 0.0}}, {"atom": "Si137", "place": "1.0 Å into the 4H-SiC from interface 1", "bonds_angstrom": {"C160": 1.872, "C138": 1.897, "C155": 1.916, "C123": 1.928}, "iao_charge": 1.06, "Si 2p shift, eV": {"HSE06": 0.05, "r²SCAN": 0.04, "PBEsol": 0.05}, "parts_of_PBEsol's_shift_eV": {"initial_state": -0.08, "final_state": 0.13}}, {"atom": "Si176", "place": "4.3 Å into the amorphous SiO₂ from interface 1", "bonds_angstrom": {"O198": 1.615, "O260": 1.644, "O247": 1.645, "O203": 1.652}, "iao_charge": 1.84, "Si 2p shift, eV": {"HSE06": 2.73, "r²SCAN": 2.8, "PBEsol": 2.62}, "parts_of_PBEsol's_shift_eV": {"initial_state": 1.14, "final_state": 1.48}}, {"atom": "Si195", "place": "4.6 Å into the amorphous SiO₂ from interface 2", "bonds_angstrom": {"O205": 1.61, "O206": 1.614, "O259": 1.619, "O245": 1.622}, "iao_charge": 1.84, "Si 2p shift, eV": {"HSE06": 2.48, "r²SCAN": 2.55, "PBEsol": 2.38}, "parts_of_PBEsol's_shift_eV": {"initial_state": 0.8, "final_state": 1.58}}, {"atom": "Si179", "place": "4.0 Å into the amorphous SiO₂ from interface 2", "bonds_angstrom": {"O214": 1.603, "O244": 1.611, "O197": 1.621, "O221": 1.64}, "iao_charge": 1.85, "Si 2p shift, eV": {"HSE06": 2.64, "r²SCAN": 2.71, "PBEsol": 2.52}, "parts_of_PBEsol's_shift_eV": {"initial_state": 1.01, "final_state": 1.51}}, {"atom": "Si193", "place": "0.5 Å into the amorphous SiO₂ from interface 2", "bonds_angstrom": {"O256": 1.624, "O248": 1.632, "O224": 1.633, "C24": 1.874}, "iao_charge": 1.65, "Si 2p shift, eV": {"HSE06": 1.62, "r²SCAN": 1.67, "PBEsol": 1.51}, "parts_of_PBEsol's_shift_eV": {"initial_state": 0.65, "final_state": 0.86}}, {"atom": "Si7", "place": "0.4 Å into the 4H-SiC from interface 2", "bonds_angstrom": {"H164": 1.472, "C10": 1.858, "C22": 1.875, "C8": 1.892}, "iao_charge": 0.9, "Si 2p shift, eV": {"HSE06": -0.3, "r²SCAN": -0.29, "PBEsol": -0.27}, "parts_of_PBEsol's_shift_eV": {"initial_state": -0.54, "final_state": 0.27}}, {"atom": "Si9", "place": "1.2 Å into the 4H-SiC from interface 2", "bonds_angstrom": {"O265": 1.664, "C27": 1.859, "C10": 1.887, "C32": 1.887}, "iao_charge": 1.29, "Si 2p shift, eV": {"HSE06": 0.64, "r²SCAN": 0.66, "PBEsol": 0.6}, "parts_of_PBEsol's_shift_eV": {"initial_state": 0.29, "final_state": 0.31}}], "agreement_of_the_functionals_on_those_shifts": {"margin": 0.1, "all methods": {"on_each_atom's_sign": {"agree": 6, "disagree": 0, "too_close_to_tell": 2}, "on_each_pair's_order": {"agree": 26, "disagree": 0, "too_close_to_tell": 2}}, "r²SCAN against HSE06": {"on_each_atom's_sign": {"agree": 6, "disagree": 0, "too_close_to_tell": 2}, "on_each_pair's_order": {"agree": 26, "disagree": 0, "too_close_to_tell": 2}, "mean_difference": 0.035, "mean_absolute_difference_as_percent_of_the_mean_size": 2.9, "mean_absolute_difference_in_changes_between_atoms_as_percent_of_their_mean_size": 2.6}, "PBEsol against HSE06": {"on_each_atom's_sign": {"agree": 6, "disagree": 0, "too_close_to_tell": 2}, "on_each_pair's_order": {"agree": 26, "disagree": 0, "too_close_to_tell": 2}, "mean_difference": -0.0563, "mean_absolute_difference_as_percent_of_the_mean_size": 4.9, "mean_absolute_difference_in_changes_between_atoms_as_percent_of_their_mean_size": 4.7}}, "PBEsol's initial-state shifts of all the Si atoms, with no hole": [{"layer": "4H-SiC", "bonded_to": "four C", "atoms": 64, "mean_eV": -0.02, "range_eV": [-0.38, 0.22]}, {"layer": "4H-SiC", "bonded_to": "three C and one H", "atoms": 2, "mean_eV": -0.43, "range_eV": [-0.54, -0.33]}, {"layer": "4H-SiC", "bonded_to": "three C and one O", "atoms": 14, "mean_eV": 0.25, "range_eV": [-0.02, 0.54]}, {"layer": "amorphous SiO₂", "bonded_to": "three O and one C", "atoms": 9, "mean_eV": 0.64, "range_eV": [0.53, 0.73]}, {"layer": "amorphous SiO₂", "bonded_to": "four O", "atoms": 23, "mean_eV": 0.96, "range_eV": [0.54, 1.56]}], "median minutes for one hole on 32 CPUs, with each functional starting from the last one's orbitals": {"PBEsol": 2.4, "r²SCAN": 3.4, "HSE06": 17.1}, "run_times": ["single points of the ground state in VASP, in PBEsol, then r²SCAN, then HSE06 (265 atoms): 2,223 s on 32 vCPUs (AMD EPYC).", "single points with a core hole in VASP, in PBEsol, then r²SCAN, then HSE06, 8 runs (265 atoms): 1,155 to 2,044 s each on 32 vCPUs (AMD EPYC)."]}